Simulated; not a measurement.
{"formula": "CrCo2Ni6", "space_group": "Fmmm", "property": "orbital make-up of the electronic states", "method": {"name": "r²SCAN, with Löwdin's projections of the states", "program": "our DFT code", "known_error": "In our tests on 61 crystals, our DFT code and VASP agreed within 0.05 eV on a centre and 1 point on a share nine times in ten, but another choice of orbitals often changes a share by 10 to 60% of itself, and typically moves a centre by 0.1 eV, or by 0.3 for an early metal's d and 0.7 for a metal's p."}, "notes": ["Our DFT code projects the states on free atoms' orbitals, made orthogonal by Löwdin's method, and our own script averages over energy, so counts and shares are approximate.", "A shell's centre is the mean energy of the middle 80% of its filled states, over all its element's atoms, and its marks are the means around their 10% and 90% points. Its count includes its share of the bonds, so a formally empty shell has one too.", "Energies are from the Fermi level, and states are counted down to −12 eV, or −17 for Cr 3d. A shell may have gaps between its marks, so its centre is a mean and needn't be a level. Weight in a distant band can pull a mark far out, and the centre too.", "Densities of states are of both spins, and are converged to about 5%, except beside narrow peaks and in dips. Those at the Fermi level are averaged over about 0.1 eV, so beside a steep edge they take in its tail.", "The rest of the states lies in shells that aren't named, such as most elements' outer s, or in no orbital, as between the atoms. Most metals' empty p shells aren't projected on, so their neighbours' counts and shares take in part of that weight.", "The remaining notes are on the crystal's structure and ground state.", "r²SCAN puts the magnetic metals Cr, Fe and Co too low in energy beside many of their compounds, so one that has been made can seem unstable, most of all where that element is among its competing phases.", "r²SCAN can give a metal moments that are too large, or that the real one lacks, and can choose the wrong order."], "values": {"filled_shells": {"Cr 3d": {"electrons_per_atom": 5.1, "centre_eV": -2.8, "lower_mark_eV": -4.9, "upper_mark_eV": -0.6}, "Co 3d": {"electrons_per_atom": 7.7, "centre_eV": -3.01, "lower_mark_eV": -5.0, "upper_mark_eV": -0.9}, "Ni 3d": {"electrons_per_atom": 8.8, "centre_eV": -2.33, "lower_mark_eV": -4.3, "upper_mark_eV": -0.8}}, "states_at_the_fermi_level_per_eV_per_atom": 0.8, "mean_states_per_eV_per_atom_in_ranges_from_the_fermi_level": {"−1.5 to 0 eV": 1.48, "−0.3 to 0 eV": 0.79, "0 to 0.3 eV": 1.01, "0 to 1.5 eV": 0.9}, "shares_at_the_fermi_level_percent": {"Ni 3d": 55, "Co 3d": 26, "Cr 3d": 9, "the rest": 10}, "states_at_the_fermi_level_per_eV_per_atom_of_its_element": {"Cr 3d": 0.68, "Co 3d": 0.92, "Ni 3d": 0.66}}, "structure": {"cell": {"a": 3.492, "b": 10.496, "c": 10.592}, "sites": [["Cr", "4a", 0, 0, 0], ["Co", "8h", 0, 0.328, 0], ["Ni", "8i", 0, 0, 0.3331], ["Ni", "16m", 0, 0.1673, 0.1664]], "relaxed_in": "r²SCAN", "starting_structure": "a calculated one from the Alexandria database"}, "ground_state": {"method": "r²SCAN", "program": "our DFT code", "energy_above_hull_meV_per_atom": 52, "magnetic_order": "ferrimagnetic"}, "notes_on_the_results": {"notes": ["Within 1.5 eV of the Fermi level the density of states, per eV and atom and averaged over about 0.1 eV, is highest (2.52) at the lower end of that range. Within 1.5 eV of the Fermi level it is lowest (0.46) at +1.35 eV."]}, "run_times": {"this_property": ["Our DFT code, r²SCAN single point with density of states (9 atoms, 11×11×11 k-mesh, 21×21×21 k-mesh for the density of states, spin-polarised): 2.6 min on 16 vCPUs (AMD EPYC)."]}}